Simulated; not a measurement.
{"formula": "C8H3NOS2", "space_group": "P2_1/c", "property": "refractive index and optical absorption", "method": {"name": "r²SCAN+rVV10 by independent particles, moved to HSE06's gap, without excitons, local fields, phonons or spin–orbit coupling", "program": "dft", "known_error": "In our tests on three crystals of molecules or rare-gas atoms the refractive index was 6 to 9% too high, partly because their relaxed cells are denser than the measured ones."}, "notes": ["Local fields, which are strong in a molecule or a molecular ion, would lower the index most along its bonds, and can halve the birefringence, though they hardly changed a carbonate's.", "The onsets rest on HSE06's gap, which is too narrow in such crystals, and leave out excitons, which lower a real edge and so take back much of that error, or reverse it. In our two tests, that gap lay 0.3 and 0.4 eV above the measured edge of absorption.", "The remaining notes are on the crystal's structure and ground state.", "In a crystal of molecules, the gap in r²SCAN+rVV10 was typically 35 to 45% narrower than by G₀W₀ in our tests."], "values": {"refractive_index_at_long_wavelengths": 1.96, "electronic_permittivity": 3.85, "refractive_index_at_589_nm": 2.04, "refractive_index_at_589_nm_by_polarisation": {"at 25° from a": 1.59, "at 22° from c": 2.23, "along b": 2.24}, "birefringence_at_long_wavelengths": 0.57, "birefringence_at_589_nm": 0.654, "abbe_number": 16, "onset_of_direct_absorption_at_1_per_μm_eV": 3.71, "onset_above_band_gap_eV": 0.13, "onset_of_direct_absorption_at_10_per_μm_eV": 3.75, "direct_absorption_at_589_nm_per_μm": 0, "efficiency_of_an_ideal_solar_cell_0.5_μm_thick_by_direct_absorption_percent": 0.5}, "structure": {"cell": {"a": 3.779, "b": 14.75, "c": 13.547, "beta": 92.91}, "sites": [["C", "4e", 0.0344, 0.1418, 0.009], ["C", "4e", 0.1095, 0.6675, 0.4003], ["C", "4e", 0.1737, 0.7402, 0.8822], ["C", "4e", 0.181, 0.6027, 0.3286], ["C", "4e", 0.2279, 0.5639, 0.8915], ["C", "4e", 0.3069, 0.7143, 0.7917], ["C", "4e", 0.3126, 0.6301, 0.2395], ["C", "4e", 0.3766, 0.721, 0.2205], ["H", "4e", 0.1334, 0.5317, 0.3439], ["H", "4e", 0.3676, 0.5808, 0.1832], ["H", "4e", 0.4823, 0.742, 0.1512], ["O", "4e", 0.2229, 0.0145, 0.4164], ["N", "4e", 0.1582, 0.1236, 0.9351], ["S", "4e", 0.0887, 0.6555, 0.9664], ["S", "4e", 0.3738, 0.5989, 0.7753]], "relaxed_in": "r²SCAN+rVV10", "starting_structure": "a measured one from the Crystallography Open Database"}, "ground_state": {"method": "r²SCAN+rVV10", "program": "dft", "energy_above_hull_meV_per_atom": 289, "magnetic_order": "none"}, "notes_on_the_results": {"notes": ["Every transition is moved up by 0.72 eV, which makes the least direct gap 3.71 eV, as in HSE06. The band gap in HSE06 is 3.58 eV, and without phonons nothing is absorbed between the two.", "The transition across r²SCAN+rVV10's least direct gap, at Γ, is weak: its Kane energy 2|p|²/m is 0.41 eV, as a mean over polarisations. Several states lie at each end, and the Kane energy is summed over those at one end. The first transition at that point whose mean Kane energy is 1 eV or more lies 0.60 eV higher. But absorption is strong just above that gap, so the transition across the least direct gap doesn't describe the edge.", "Some polarisation reaches 1 per μm at 3.71 eV, and at 4.28 eV all of them do, a spread of 0.57 eV. The first polarisation lies along b and the last at 17° from a, 90° apart.", "Up to 11 eV, the mean ε₂, smoothed by 0.1 eV, has 6 peaks, of which the lowest in energy and the most prominent are 7.8 at 4.7 eV, 5.3 at 5.6 eV, 3.5 at 8.7 eV and 4.0 at 9.8 eV."]}, "run_times": {"this_property": ["HSE06 single point with band energies (60 atoms, 12 k-points, bands at 5 k-points): 25 s on 32 vCPUs (AMD EPYC).", "r²SCAN+rVV10 single point with independent-particle optics (60 atoms, 20 k-points, 283 bands, k·p interpolation between the k-points): 76 s on 16 vCPUs (Intel Xeon).", "r²SCAN+rVV10 single point with independent-particle optics (60 atoms, 20 k-points, 1 k-point for the optics, 90 empty bands): 65 s on 16 vCPUs (Intel Xeon).", "Together these used 51 vCPU-minutes."]}}